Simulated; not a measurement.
{"material": "amorphous Ge₃₄Sb₃₄Se₃₂", "family": "selector and phase-change alloys", "design": {"base": "Se", "second": "Ge", "second_percent": 34, "third": "Sb", "third_percent": 34, "fourth": null, "fourth_percent": 0}, "nominal_atomic_percent": {"Ge": 34.0, "Sb": 34.0, "Se": 32.0}, "method": "One cell of this glass, which learned potentials quenched from the melt and DFT then relaxed. One cell's values scatter about the glass's. The melts were cooled under a load, which was chosen to bring six trial glasses near their measured densities. So fast a quench leaves more disorder than a real glass has, and the composition may really crystallise or unmix. VASP then calculated the cells in r²SCAN+rVV10 at one k-point, without spin. A cell counts as relaxed if no force is over 0.15 eV/Å. A learned potential proposes how the ions follow a strain or a field, and directions in which it slides are pinned. That can leave one cell's modulus a fifth too high. The moduli are Voigt's averages, an upper bound. Neighbours are counted within 0.4 Å of the sum of their covalent radii but not across four-membered rings, and their means are over the atoms. The mean bond length averages each kind of bond's median. The formation energy is from the elements' crystals and molecules, whose runs had their own cutoff and k-meshes, with no correction. The electrons' responses are plain r²SCAN's. The spectrum is of independent electrons on a finer mesh, with the empty bands raised by HSE06's shift. Tauc's line is fitted where α is 100,000 to 400,000 per cm. The index is at 1550 nm, from that spectrum alone. The index leaves out the defects' absorption, below the Tauc gap or under 0.25 eV in r²SCAN. A nearly gapless cell's index can be a fifth from the others'.", "check_against_measurements": {"summary": "Against measurements on chalcogenide films and glasses, this method's mean error, and its root-mean-square error in a change, were: density 3% low and 4% (32 cases, and 1 with no value); Young's modulus 14% low and 20% (32 cases); index 7% high and 11% (18 cases); dielectric constant κ 4% high and 24% (8 cases, and 2 with no value); Tauc gap 22% low and 29% (27 cases). Over amorphous materials of all sorts, they were 1% high and 2% for 50 bond lengths, and 1% high and 13% for 53 coordination numbers. Between like materials the Tauc gap did no better than predicting no change. There were too few cases to judge dielectric constant κ. No formation energy or thermal conductivity was compared.", "properties": {"density": {"bar": "met", "least_change_taken_as_resolved": "10%"}, "Young's modulus": {"bar": "missed, with an error in a change of 20%, against a bar of 13% and 44% for predicting no change", "least_change_taken_as_resolved": "22%"}, "refractive index": {"bar": "missed, with an error in a change of 11%, against a bar of 3.5% and 22% for predicting no change", "least_change_taken_as_resolved": "13%"}, "mean bond length": {"bar": "missed, with an error in a change of 2.7% among films, against a bar of 2% and 22% for predicting no change", "least_change_taken_as_resolved": "4%"}, "mean coordination number": {"bar": "missed, with an error in a change of 13% (15% among films), against a bar of 10% and 69% for predicting no change", "least_change_taken_as_resolved": "17%"}}, "failed": {"Tauc gap, between like materials": "an error in a change of 29%, against a bar of 9% and 24% for predicting no change"}}, "atoms_in_the_cell": {"Ge": 34, "Sb": 34, "Se": 32}, "density_g_per_cm3": 5.45, "youngs_modulus_gpa": 38.193, "mean_coordination": 3.06, "mean_bond_length_angstrom": 2.617, "formation_energy_ev_per_atom": -0.025, "bulk_modulus_gpa": 25.596, "shear_modulus_gpa": 15.261, "failures": [], "structure_from_the_learned_potential": {"cubic_cell_side_angstrom": 14.037, "positions_angstrom": {"Ge": [[3.275, 6.991, 5.309], [1.923, 11.08, 11.93], [9.507, 11.783, 5.252], [3.449, 7.495, 12.86], [7.279, 12.191, 9.383], [12.018, 8.955, 3.267], [0.118, 0.534, 4.547], [2.771, 4.565, 5.553], [5.398, 1.475, 10.221], [8.198, 13.635, 2.043], [13.441, 13.474, 0.221], [5.065, 3.784, 4.858], [13.223, 13.647, 6.788], [6.31, 12.52, 13.007], [2.375, 12.402, 3.347], [6.407, 6.526, 2.75], [11.659, 11.82, 6.372], [7.303, 2.2, 13.499], [7.399, 4.493, 5.451], [13.653, 2.906, 3.852], [5.621, 7.495, 4.828], [7.865, 1.845, 3.092], [12.939, 9.992, 5.326], [5.476, 13.094, 10.754], [13.705, 10.342, 8.76], [6.65, 4.707, 10.628], [8.841, 3.214, 1.225], [7.225, 10.227, 12.539], [12.885, 3.424, 1.516], [5.577, 7.287, 8.534], [10.207, 6.217, 10.715], [9.577, 9.313, 9.135], [11.976, 5.737, 1.497], [8.225, 13.654, 6.214]], "Sb": [[13.889, 6.663, 11.215], [9.048, 6.048, 2.284], [10.322, 12.183, 2.767], [3.824, 2.934, 11.873], [13.766, 7.154, 0.068], [5.149, 2.149, 7.603], [1.538, 10.545, 5.143], [11.124, 1.664, 0.59], [11.396, 2.391, 11.782], [9.492, 1.755, 5.235], [5.365, 8.705, 11.222], [7.893, 2.336, 10.813], [12.763, 0.033, 10.675], [2.208, 5.958, 0.877], [12.572, 3.466, 6.226], [4.169, 10.711, 6.901], [13.739, 8.141, 7.121], [13.075, 6.602, 3.795], [11.06, 7.154, 7.542], [1.314, 1.404, 10.603], [4.36, 13.004, 0.677], [1.177, 3.241, 0.181], [13.701, 9.823, 1.396], [5.268, 1.366, 3.758], [13.948, 3.719, 11.725], [0.993, 4.439, 7.59], [8.16, 6.836, 13.709], [4.774, 1.84, 0.381], [5.589, 13.716, 6.098], [10.844, 5.535, 5.196], [3.879, 10.992, 10.147], [9.347, 9.078, 2.998], [1.972, 8.321, 3.407], [4.17, 9.913, 2.376]], "Se": [[8.302, 13.831, 13.604], [14.007, 12.816, 2.754], [0.878, 12.372, 8.055], [4.932, 4.683, 2.545], [6.68, 10.357, 7.971], [5.599, 8.074, 1.109], [7.94, 6.722, 10.114], [8.808, 11.19, 10.947], [11.409, 11.193, 8.702], [1.746, 1.993, 8.086], [7.628, 3.023, 7.395], [3.332, 8.1, 7.482], [11.276, 0.477, 3.763], [13.932, 10.068, 11.134], [11.361, 4.99, 9.062], [9.035, 9.303, 13.809], [5.585, 4.843, 12.778], [5.65, 9.896, 4.679], [2.341, 6.869, 10.778], [7.126, 6.797, 6.521], [9.142, 9.448, 5.601], [2.492, 0.215, 4.952], [1.723, 3.985, 3.472], [12.105, 1.073, 8.358], [4.819, 4.982, 9.101], [6.279, 12.301, 2.404], [11.073, 8.406, 10.891], [12.275, 11.354, 13.867], [10.188, 5.282, 12.86], [1.625, 13.193, 12.993], [8.853, 13.719, 8.503], [2.467, 9.615, 13.743]]}}, "structure_relaxed_by_dft": {"cubic_cell_side_angstrom": 14.067, "positions_angstrom": {"Ge": [[3.262, 6.916, 5.265], [1.935, 11.054, 11.993], [9.522, 11.842, 5.278], [3.393, 7.525, 12.721], [7.262, 12.183, 9.402], [12.0, 8.993, 3.25], [0.131, 0.497, 4.597], [2.782, 4.479, 5.585], [5.418, 1.413, 10.314], [8.266, 13.682, 2.014], [13.368, 13.605, 0.255], [5.116, 3.816, 4.868], [13.28, 13.662, 6.84], [6.426, 12.587, 13.091], [2.297, 12.453, 3.16], [6.439, 6.557, 2.71], [11.687, 11.871, 6.38], [7.073, 2.687, 13.575], [7.449, 4.483, 5.538], [13.697, 2.837, 3.873], [5.623, 7.439, 4.851], [7.915, 1.847, 3.11], [12.963, 10.004, 5.343], [5.488, 13.041, 10.835], [13.64, 10.346, 8.819], [6.658, 4.683, 10.763], [8.84, 3.274, 1.269], [7.306, 10.286, 12.706], [12.922, 3.459, 1.532], [5.454, 7.273, 8.601], [10.186, 6.262, 10.662], [9.556, 9.454, 9.14], [11.979, 5.786, 1.519], [8.201, 13.675, 6.243]], "Sb": [[13.8, 6.686, 11.223], [9.099, 6.028, 2.216], [10.386, 12.253, 2.799], [3.502, 2.6, 11.739], [13.679, 7.268, 14.049], [5.15, 2.075, 7.675], [1.534, 10.557, 5.025], [11.146, 1.777, 0.473], [11.688, 2.601, 11.752], [9.46, 1.782, 5.31], [5.502, 8.718, 11.302], [7.889, 2.302, 11.002], [13.052, 0.143, 10.873], [2.127, 6.099, 0.734], [12.724, 3.397, 6.293], [4.119, 10.704, 6.871], [13.663, 8.126, 7.182], [13.144, 6.659, 3.79], [10.932, 7.164, 7.46], [1.868, 0.52, 10.489], [4.468, 13.003, 0.737], [1.173, 3.359, 0.162], [13.617, 9.972, 1.308], [5.298, 1.42, 3.7], [0.241, 3.816, 11.526], [1.118, 4.149, 7.724], [8.253, 6.946, 13.677], [4.622, 1.837, 0.337], [5.565, 13.745, 6.049], [10.982, 5.42, 5.201], [3.913, 10.946, 10.206], [9.31, 9.222, 2.965], [1.946, 8.253, 3.36], [4.135, 9.922, 2.37]], "Se": [[8.446, 13.799, 13.637], [13.909, 12.872, 2.765], [0.876, 12.235, 7.987], [4.847, 4.776, 2.588], [6.711, 10.422, 7.907], [5.66, 8.202, 1.108], [7.911, 6.679, 10.097], [8.819, 11.205, 10.972], [11.392, 11.308, 8.737], [1.939, 1.681, 8.023], [7.639, 3.039, 7.527], [3.261, 8.11, 7.407], [11.266, 0.62, 3.77], [13.829, 10.344, 11.223], [11.285, 5.0, 9.007], [9.228, 9.419, 13.896], [5.913, 4.894, 13.051], [5.616, 9.859, 4.679], [2.16, 7.309, 10.655], [7.076, 6.792, 6.629], [9.176, 9.498, 5.619], [2.496, 0.117, 4.904], [1.79, 3.826, 3.491], [12.326, 1.059, 8.525], [4.714, 5.021, 9.403], [6.371, 12.339, 2.488], [11.042, 8.454, 10.853], [12.068, 11.535, 13.957], [10.198, 5.309, 12.799], [1.673, 13.135, 13.129], [8.833, 13.733, 8.545], [2.496, 9.577, 13.791]]}}, "run_times": ["melt and quench on a learned NEP in LAMMPS, and an anneal on PET-MAD-S 1.6, 6 runs (100 atoms): 986 to 1,336 s each on 4 vCPUs (AMD EPYC).", "r²SCAN+rVV10 relaxation in VASP, 6 runs (100 atoms): 479 to 1,868 s each on 16 vCPUs (AMD EPYC).", "r²SCAN response to a field in VASP, with no result, 3 runs: 97 to 355 s each on 16 vCPUs (AMD EPYC, Intel Xeon).", "r²SCAN+rVV10 elastic constants in VASP, 6 runs (100 atoms): 823 to 1,026 s each on 16 vCPUs (AMD EPYC).", "HSE06 levels in VASP, 4 runs (100 atoms): 188 to 356 s each on 16 vCPUs (AMD EPYC, Intel Xeon).", "r²SCAN optical spectrum in VASP, 4 runs (100 atoms): 525 to 742 s each on 16 vCPUs (AMD EPYC).", "r²SCAN response to a field in VASP (100 atoms): 2,309 s on 16 vCPUs (AMD EPYC).", "r²SCAN+rVV10 force constants in VASP (100 atoms): 628 s on 16 vCPUs (AMD EPYC)."]}